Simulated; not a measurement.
{"kind": "the pinning of a ferroelectric domain wall by a point defect", "material": "HfO₂", "phase": "the polar orthorhombic phase (Pca2₁), with its long axis a, its polar and spacer layers of oxygen stacked along b, and its polar axis c. Its non-polar parent is taken as the cubic fluorite", "condition": "a bulk crystal strained across its polar axis, by +1% in both directions, with c relaxed, as in a film", "wall": "180° wall on (010), with the tetragonal pattern kept and the polar layers in register", "domains": "B is A under the operation (−a,b,−c) about a cation's site of the cubic fluorite. The tetragonal pattern is the oxygen columns' alternating shift along a.", "route": "As the wall moves, each oxygen stays within its own tetrahedron of cations.", "defect": "a vacancy of O, neutral", "site": "at (0.25, 0.75, 0.25) of the non-polar parent's cell. The oxygen's site has 3 cation neighbours in A and 3 in B", "method": "Plane-wave PAW DFT at 0 K, with no applied field and no zero-point energy, in our DFT code, whose builds are named with the runs below. The main method is r²SCAN+rVV10, on whose forces the structures were relaxed. The periodic cell has 216 sites and two walls, and is 46 Å long. Its vectors are held at the clean cell's, midway through a step. The defect repeats every 7.3 Å along the wall, one to 53 Å², and every energy is for that area. One wall was put at 4 places, 5.1 Å apart. At each, the defect began on its own site, wherever the switching had carried that, and its diffusion wasn't searched. Deep in a domain the defect lies 12.7 Å or more from either wall. Each time DFT relaxed it, the learned potential PET-MAD then relaxed 11 shaken copies, and DFT tried the lowest other forms that it found, and those from the wall's other places, if any. PET-MAD also relaxed up to 22 starts each time with one nearby oxygen moved by about 1 Å. DFT tried up to three low forms from those, and any like forms from the other places, short of a hop, which lowered none of the structures. Switching carries the defect along, and a wall that leaves it behind wasn't calculated. A wall's stated distance leaves out any slide or lean of under a fifth of a step. At its lowest place, the host's moves and any empty site count from a clean cell whose wall lies only about there, which can shift them by 0.1 Å or more. A climbing elastic band joins each place to the next. It began on the clean wall's path, and on another too where PET-MAD found a lower one from other orders of the moving rows. The values in r²SCAN, PBEsol, LDA and HSE06 are single points on the main method's structures, stretched to each one's own lattice, which tend to agree better than separate relaxations would. At this wall the LDA can favour the form halfway through a step, where it usually has no point. So its barriers, which count from a band's ends, can lie far under its highest climbs, as they did by 21 to 69% in three alloys that are rich in Zr. Our DFT code's energies are on a shifted 2×2×1 k-mesh, at a cutoff of 540 eV (510 in HSE06). Its search for lower electronic states was on for each of those points. They began as closed shells, and all of the main method's were also tested with spin.", "numerical_checks": "For 55 cases in AlN, GaN and ZnO, a cell of 1.5 or 2 times the area, with longer columns, changed 54 bindings by 0.012 eV on average (7% of their mean size, and 0.15 eV at most, though some under 0.04 eV rose by half or more), and one by 0.22 eV, or 46% (GaN's N vacancy with a charge of +3, which took another form in the wider cell). But the barrier through the defect, less the clean wall's, fell in 46 of the 47 that have one, on average by about 100% of its mean size, and in nine enough to change its sign. For three defects in PbTiO₃, at 2.25 times the area, those two changes were 27% and 87%. For six at HfO₂'s Pbca wall, at twice the area, they were 7% and 104%, and for a charged vacancy the second changed sign. At another of HfO₂'s (010) walls three bindings fell by 8 to 38%, most for a charged vacancy that had held the wall partway through a step. So barriers, and such bindings, hold only for the cell that is named. Other walls of fluorites, and the niobates, hadn't been compared so. In 16 cases VASP's bindings on the same structures differed by 4% on average. Three times as many shaken copies changed none of 15 defects in AlN, HfO₂ and PbTiO₃ by over 1 meV, but shakes can miss a lower form altogether. Only fluorites can have had such starts, and the method says if they did. ", "series": ["The 180° wall on (010), with the tetragonal pattern kept and the polar layers in register, moving so that each oxygen stays within its own tetrahedron of cations, in HfO₂, a bulk crystal strained across its polar axis, by +1% in both directions, with c relaxed, as in a film, with a defect at (0.25, 0.75, 0.25) of the non-polar parent's cell, in a supercell of 216 sites, changing the defect", "The 180° wall on (010), with the tetragonal pattern kept and the polar layers in register, moving so that each oxygen stays within its own tetrahedron of cations, in HfO₂, with a vacancy of O, neutral, at (0.25, 0.75, 0.25) of the non-polar parent's cell, changing the biaxial strain"], "lab_check": "No measured wall energy, barrier or binding energy was found for HfO₂ or ZrO₂, so these values are unchecked. Of the first twelve 180° walls calculated in Hf₀.₅Zr₀.₅O₂, the main method's lowest is the one that is locally Pbca, which is the one that has been imaged (PMC8814215). That is a weak test, since earlier calculations agree. A preprint's line scans find more La at two of HfO₂'s walls than in the domains (arXiv:2603.15041), and our mark, set beforehand, was that La paired with a vacancy binds by over 0.05 eV at more than half of the walls. It does so at four of the six that were calculated, one of them by only 0.07 eV, and the other two give no binding, since the vacancy hops. That too is weak, as it tests only a sign, and our rule for telling a hop was settled after those runs.", "frame": "The wall lies in the xy plane, with the domain A above it and B below, and a step moves it upwards, so that B grows. From the non-polar parent, A's cations are shifted against its anions towards +x, and B's towards −x, and at a 90° wall both towards +z as well. A row is a line of atoms along x.", "meanings": "The binding energy is how far the lowest of the wall's places lies below the defect deep in the domain that it prefers. It's about zero or negative for a defect that repels the wall. It's counted from the named site, and another may be far lower even in a domain. The highest climb is the largest rise from any place to a later one as the wall passes, where steps beyond those calculated are taken to have the clean barrier.", "binding_energy_eV": {"r²SCAN+rVV10": 0.071, "r²SCAN": 0.072, "PBEsol": 0.063, "LDA": 0.054, "HSE06": 0.074}, "energy_deep_in_B_less_that_deep_in_A_eV": {"r²SCAN+rVV10": 0.001, "r²SCAN": 0.0, "PBEsol": 0.001, "LDA": 0.001, "HSE06": 0.0}, "clean_wall's_barrier_eV": {"r²SCAN+rVV10": 0.315, "r²SCAN": 0.33, "PBEsol": 0.288, "LDA": 0.255, "HSE06": 0.318}, "barrier_of_the_step_through_the_defect_upwards_and_downwards_eV": {"r²SCAN+rVV10": [0.145, 0.145], "r²SCAN": [0.159, 0.157], "PBEsol": [0.162, 0.161], "LDA": [0.141, 0.141], "HSE06": [0.165, 0.164]}, "highest_climb_to_pass_the_defect_upwards_and_downwards_eV": {"r²SCAN+rVV10": [0.387, 0.386], "r²SCAN": [0.402, 0.402], "PBEsol": [0.351, 0.351], "LDA": [0.311, 0.309], "HSE06": [0.392, 0.393]}, "agreement": "The methods agree on the sign of the defect's binding energy to the wall, and span 27% of the largest value. The methods agree on the sign of the barrier of the step through the defect, as the mean of its two directions, less the clean wall's, and span 34% of the largest value. The methods agree on the sign of the highest climb to pass the defect, in the harder direction, less the clean wall's barrier, and span 27% of the largest value.", "as_the_wall_passes": {"states": ["defect deep in A", "wall 7.7 Å below the defect", "top of band 1", "wall 2.5 Å below the defect", "top of band 2", "wall 2.5 Å above the defect", "top of band 3", "wall 7.6 Å above the defect", "defect deep in B"], "energies_eV": {"r²SCAN+rVV10": [0.0, -0.004, 0.273, -0.071, 0.074, -0.071, 0.273, -0.004, 0.001], "r²SCAN": [0.0, -0.004, 0.284, -0.072, 0.087, -0.07, 0.284, -0.004, 0.0], "PBEsol": [0.0, -0.003, 0.254, -0.063, 0.099, -0.062, 0.254, -0.003, 0.001], "LDA": [0.0, -0.002, 0.234, -0.054, 0.087, -0.054, 0.234, -0.002, 0.001], "HSE06": [0.0, -0.005, 0.272, -0.075, 0.09, -0.073, 0.271, -0.005, 0.0]}}, "in_r²SCAN+rVV10": {"clean_wall_energy_mJ_per_m2": 370, "single_domain": {"lattice_Å": {"a": 5.284, "b": 5.068, "c": 5.013}, "tensile_stress_GPa": {"a": 4.7, "b": 4.8, "c": 0.0}, "change_of_polarisation_as_the_wall_passes_by_Berry_phases_µC_per_cm2": 101.3}, "deep_in_A": {"a vacancy of O": {"distances_of_the_nearest_counter_ions_from_the_empty_site_Å": [2.02, 2.14, 2.15, 3.23]}, "furthest_move_of_a_host_atom": "O, by 0.07 Å"}, "deep_in_B": {"a vacancy of O": {"distances_of_the_nearest_counter_ions_from_the_empty_site_Å": [2.02, 2.13, 2.15, 3.23]}, "furthest_move_of_a_host_atom": "O, by 0.07 Å"}, "at_the_lowest_of_the_wall's_places": {"a vacancy of O": {"distances_of_the_nearest_counter_ions_from_the_empty_site_Å": [1.98, 2.08, 2.19, 3.0]}, "furthest_move_of_a_host_atom": "O, by 0.11 Å"}}, "from_the_last_filled_level_to_the_first_empty_one_on_the_k-mesh_deep_in_A_deep_in_B_and_at_the_lowest_place_eV": {"r²SCAN+rVV10": [1.85, 1.85, 1.96], "HSE06": [2.46, 2.46, 2.57], "with_the_walls_and_no_defect": {"r²SCAN+rVV10": 4.83, "HSE06": 5.97}}, "structure_in_r²SCAN+rVV10": {"about": "The atoms within 3.9 Å of the defect at the lowest of the wall's places, in Å from it.", "atoms": ["Hf -0.842 0.820 -1.595", "Hf 1.702 0.593 1.033", "Hf -0.788 -1.744 1.063", "O 0.462 -0.694 2.370", "O -0.015 2.585 -0.532", "O -2.431 -1.087 -0.048", "O -0.039 -2.610 -0.569", "O 2.536 -1.104 -0.002", "O 0.455 1.937 2.088", "O 2.478 1.498 -0.577", "O 0.454 -0.739 -2.836", "O -2.528 1.502 -0.574", "Hf 1.629 -1.950 -1.604", "O -2.055 -0.447 2.434", "O 0.461 1.823 -2.842", "Hf -3.271 0.606 1.061", "O -2.035 -0.352 -2.868", "Hf -0.805 0.923 3.439", "O -2.052 2.212 2.083", "Hf -0.780 3.545 1.075", "O 2.959 -0.442 2.427"]}, "run_times": ["r²SCAN+rVV10 relaxation of the unit cell in our DFT code, with starts or steps proposed by the learned potential PET-MAD, and its Berry phases, 2 runs (12 atoms): 72 to 73 s each on 8 vCPUs (AMD EPYC).", "r²SCAN+rVV10 relaxations and elastic bands of a clean wall in our DFT code, with starts or steps proposed by the learned potential PET-MAD and a rough term for long-range fields (108 atoms): 2,354 s on 16 vCPUs (AMD EPYC).", "r²SCAN+rVV10 single points in our DFT code, with a search for lower electronic states, 3 runs (108 to 216 atoms): 1,049 to 10,743 s each on 16 vCPUs (Intel Xeon).", "r²SCAN+rVV10 relaxations and elastic bands of the clean wall in the defect's cell, in our DFT code, with starts or steps proposed by the learned potential PET-MAD (216 atoms): 4,756 s on 32 vCPUs (AMD EPYC).", "r²SCAN+rVV10 relaxations of the defect with the wall at one place, in our DFT code, with starts or steps proposed by the learned potential PET-MAD, 6 runs (215 atoms): 380 to 2,789 s each on 16 vCPUs (AMD EPYC, Intel Xeon).", "r²SCAN+rVV10 relaxations in our DFT code, where the defect's forms at the wall's places differed, from each other's: 7 s on 16 vCPUs (AMD EPYC).", "a search by the learned potential PET-MAD for forms of the defect with one anion moved far, and r²SCAN+rVV10 relaxations in our DFT code of any low ones, 6 runs (215 atoms): 338 to 1,626 s each on 16 vCPUs (AMD EPYC, Intel Xeon).", "r²SCAN+rVV10 elastic bands of one step of the wall, in our DFT code, with starts or steps proposed by the learned potential PET-MAD, 3 runs (215 atoms): 2,628 to 4,687 s each on 16 vCPUs (AMD EPYC, Intel Xeon).", "r²SCAN relaxation of the unit cell in our DFT code, with starts or steps proposed by the learned potential PET-MAD, and its Berry phases, 2 runs (12 atoms): 61 to 86 s each on 8 vCPUs (AMD EPYC).", "r²SCAN single points in our DFT code, with a search for lower electronic states, 2 runs (215 to 216 atoms): 2,198 to 4,491 s each on 16 vCPUs (AMD EPYC 9755, Intel Xeon).", "PBEsol relaxation of the unit cell in our DFT code, with starts or steps proposed by the learned potential PET-MAD, and its Berry phases, 2 runs (12 atoms): 63 to 69 s each on 8 vCPUs (AMD EPYC).", "PBEsol single points in our DFT code, with a search for lower electronic states, 2 runs (215 to 216 atoms): 446 to 1,065 s each on 16 vCPUs (AMD EPYC, Intel Xeon).", "LDA relaxation of the unit cell in our DFT code, with starts or steps proposed by the learned potential PET-MAD, and its Berry phases, 2 runs (12 atoms): 55 to 124 s each on 8 vCPUs (AMD EPYC).", "LDA single points in our DFT code, with a search for lower electronic states, 2 runs (215 to 216 atoms): 592 to 1,178 s each on 16 vCPUs (AMD EPYC 9755, Intel Xeon).", "HSE06 relaxation of the unit cell in our DFT code, with starts or steps proposed by the learned potential PET-MAD, 2 runs (12 atoms): 63 to 126 s each on 8 vCPUs (AMD EPYC).", "HSE06 single points in our DFT code, with a search for lower electronic states, 2 runs (215 to 216 atoms): 176 to 323 s each on one H100."]}